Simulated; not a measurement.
{"formula": "Li6TlNbO6", "space_group": "R-3m", "property": "band gap", "method": {"name": "HSE06, without phonons or spin–orbit coupling, but for the values that name the coupling", "program": "dft"}, "notes": ["The change that spin–orbit coupling makes to the gap is from HSE06 made self-consistent with it.", "Coordinates of k are in the reciprocal axes of the conventional cell."], "values": {"band_gap_eV": 4.58, "gap_type": "indirect", "valence_top_at": "zone-boundary point k = (0, 1, 0.5)", "conduction_bottom_at": "zone-boundary point k = (0.5, 0, 0.5)", "least_direct_gap_eV": 4.73, "least_direct_gap_at": "zone-boundary point k = (0.5, 0, 0.5)", "band_gap_with_spin_orbit_eV": 4.29, "least_direct_gap_with_spin_orbit_eV": 4.36}, "structure": {"cell": {"a": 8.24, "c": 7.258}, "sites": [["Li", "18f", 0.3448, 0, 0], ["Tl", "3b", 0, 0, 0.5], ["Nb", "3a", 0, 0, 0], ["O", "18h", 0.1183, 0.8817, 0.1516]], "relaxed_in": "r²SCAN", "starting_structure": "a calculated one, made by putting other elements into a structure from the Materials Project or the Crystallography Open Database and relaxing it with the learned potential PET-OMat"}, "ground_state": {"method": "r²SCAN", "program": "dft", "energy_above_hull_meV_per_atom": 26, "band_gap_eV": 3.91, "band_gap_with_spin_orbit_eV": 3.64, "magnetic_order": "none"}, "notes_on_the_results": {"on_the_method": {"known_error": "In our tests on 35 oxides of early transition metals to which it gave over 4 eV, HSE06's gap was always wider than the measured one, mostly an edge of absorption, by 1.0 eV on average."}}, "run_times": {"this_property": ["HSE06 single point with band energies, 2 runs (14 atoms, bands at 3 k-points): 16 s (54 k-points) and 21 s (3×3×3 k-mesh) on 16 vCPUs (Intel Xeon).", "HSE06+SOC single point with band energies (14 atoms, 3×3×3 k-mesh, bands at 3 k-points): 70 s on 16 vCPUs (Intel Xeon).", "Together these used 29 vCPU-minutes."]}}